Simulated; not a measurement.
{"formula": "Sr5(AsO4)3F", "space_group": "P6_3/m", "property": "band gap under pressure", "method": {"name": "r²SCAN, from cells of slightly less and more volume with the shape and atoms relaxed, at 0 K", "program": "dft", "known_error": "In our tests of r²SCAN on nine mostly stiff crystals without moments, the gap's dE/d ln V was on average 1.0 eV from the measured one and its dE/dP 7 meV per GPa, though a soft crystal's error per GPa can be many times that."}, "notes": ["The remaining notes are on the crystal's structure and ground state.", "The gap in r²SCAN is typically 20 to 30% too narrow, by our tests."], "values": {"gap_slope_with_pressure_meV_per_GPa": 53.3, "gap_slope_with_log_volume_eV": -4.01, "least_direct_gap_slope_with_log_volume_eV": -4.03, "hydrostatic_bulk_modulus_GPa": 75.4}, "structure": {"cell": {"a": 10, "c": 7.423}, "sites": [["Sr", "4f", "1/3", "2/3", 0.0008], ["Sr", "6h", 0.0104, 0.25, 0.25], ["As", "6h", 0.3997, 0.3684, 0.25], ["O", "6h", 0.1624, 0.6776, 0.25], ["O", "6h", 0.5299, 0.1251, 0.25], ["O", "12i", 0.0914, 0.3433, 0.5675], ["F", "2a", 0, 0, 0.25]], "relaxed_in": "r²SCAN", "starting_structure": "a measured one from the Crystallography Open Database"}, "ground_state": {"method": "r²SCAN", "program": "dft", "energy_above_hull_meV_per_atom": 0, "band_gap_eV": 4.95, "magnetic_order": "none"}, "notes_on_the_results": {"notes": ["With 2% less and more volume (steps of 0.02 in ln V), and the shape and atoms relaxed, the pressure changes by +1.59 and −1.43 GPa, which is a bulk modulus of 75.4 GPa. Each 1% of volume changes a by 0.38% and c by 0.23%.", "The r²SCAN gap changes by +82 meV when squeezed and by −79 meV when stretched, so dE/d ln V is −4.01 eV and dE/dP is 53.3 meV per GPa.", "The least direct gap changes by +82 meV when squeezed and by −79 meV when stretched, so its dE/d ln V is −4.03 eV and its dE/dP is 53.4 meV per GPa."]}, "run_times": {"this_property": ["r²SCAN relaxation in a fixed cell, 5 runs (42 atoms, 80 k-points): from 19 s (1 step) to 41 s (5 steps) on 16 vCPUs (AMD EPYC), summing to 2.3 min.", "r²SCAN single point with band energies, 3 runs (42 atoms, 3×3×3 k-mesh, bands at 23 k-points): 17 to 20 s each on 16 vCPUs (AMD EPYC), summing to 55 s.", "Together these used 52 vCPU-minutes."]}}